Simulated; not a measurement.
{"formula": "KNdS2", "space_group": "R-3m", "property": "point defect", "of": {"defect": "Nd vacancy"}, "method": {"name": "r²SCAN+rVV10 supercell at one k-point, searched from several starting structures in PBEsol, corrected for its size, and set against HSE06's band edges", "program": "VASP 6.6.1, with our DFT code for the band edges and the permittivity, and pydefect 0.10.1 for the correction", "known_error": "This sort of defect wasn't checked systematically, but donors' levels deeper than 0.1 eV were 0.4 eV from measured ones on average, and anion vacancies' 0.6 eV, and localised holes were up to 0.8 eV too deep; formation energies were 0.5 eV off for Schottky and Frenkel pairs, nearly all in halides, and a like calculation of neutral oxygen vacancies was 0.8 eV off."}, "notes": ["Charges from +3 to −3 were calculated, in a supercell of 48 atoms whose images lie 11.3 Å apart. There, at one mean-value k-point, away from Γ, VASP relaxed 47 defect structures with PBEsol, and then, with r²SCAN+rVV10, the best at each charge that the defect held. A relaxation stops, often at its first step in the second functional, once it is predicted to gain under 4 meV more in the first or 8 meV in the second, and that gain is counted. One that runs out of steps may have up to 50 meV left. The size correction (after Kumagai and Oba) uses a static permittivity of 7.2 to 14.5 by axis.", "At a charge of −1 or above, the vacancy's holes can bond the anions around it in many ways. So further starting structures brought those anions together, or moved one towards the empty site. The most promising new structures, if any, were also relaxed in r²SCAN+rVV10, and count where it finds them clearly lower. A still lower one isn't ruled out.", "The remaining notes are on the crystal's structure and ground state.", "Nd is calculated as trivalent, with its 4f electrons held in the core, so their moment and levels are left out. Its PAW file is pslibrary's, regenerated with an added f projector that was set by agreement with VASP.", "The gap in r²SCAN+rVV10 is usually too narrow, but the 4f levels that are left out, above all Pr's and Tb's, can really lie inside a wide gap, and make the real one narrower still."], "caution": "Some of these results are doubtful; see the notes after them.", "structure": {"cell": {"a": 4.17, "c": 21.857}, "sites": [["K", "3a", 0, 0, 0], ["Nd", "3b", 0, 0, 0.5], ["S", "6c", 0, 0, 0.237]], "relaxed_in": "r²SCAN+rVV10", "starting_structure": "a measured one from the Crystallography Open Database"}, "values": {"host_band_gap_eV": 3.13, "stable_charges": [3, 1, -2, -3], "further_charges_may_be_stable": true, "transition_levels": [{"charges": "+3/+1", "above_valence_band_eV": 0.54, "below_conduction_band_eV": 2.59}, {"charges": "+1/-2", "above_valence_band_eV": 1.25, "below_conduction_band_eV": 1.88}, {"charges": "-2/-3", "above_valence_band_eV": 1.55, "below_conduction_band_eV": 1.57, "kind": "hole localised at the defect"}], "formation_energy_with_fermi_level_at_valence_band_top_eV": {"+3": 1.07, "+2": 1.75, "+1": 2.14, "0": 3.67, "-1": 4.69, "-2": 5.88, "-3": 7.44}, "formation_energy_with_fermi_level_in_mid_gap_eV": 2.75, "growth_for_these_energies": {"favours_the_defect": "most", "chemical_potentials_from_elements_at_0_K_eV": {"Nd": -6.12}, "in_equilibrium_with": ["solid K₂S₅ from the Materials Project", "solid K₂S₃ from the Materials Project"]}, "opposite_growth": {"chemical_potentials_from_elements_at_0_K_eV": {"Nd": -0.79}, "in_equilibrium_with": ["elemental K", "solid NdS from the Materials Project"], "adds_to_formation_energy_eV": 5.34}, "unpaired_electrons_outside_4f_shells": {"+3": 0, "+1": 0, "-2": 1, "-3": 0}, "capture_of_a_carrier": {"charge_before": -2, "captures": "electron", "zero_phonon_line_eV": 1.57, "relaxation_energy_eV": 0.61, "mean_phonon_energy_meV": 23, "huang_rhys_factor": 26.8, "classical_barrier_to_nonradiative_capture_eV": 0.37, "emission_peak_if_radiative_eV": 0.96, "emission_width_at_300_K_eV": 0.43}}, "ground_state": {"method": "r²SCAN+rVV10", "program": "our DFT code", "energy_above_hull_meV_per_atom": 0, "magnetic_order_without_4f_moments": "none"}, "notes_on_the_results": {"notes": ["Aligned by the mean electrostatic potential, HSE06's valence-band top lies 0.37 eV below r²SCAN+rVV10's, and its conduction-band bottom 0.21 eV above r²SCAN+rVV10's, whose gap is 2.55 eV with the supercell's settings. The 4f electrons of Nd are held in the core, so any band edge, level or trapping that they would bring is left out. Unless it is said below, a deep level stays put while those edges move, so its depth changes by that edge's shift.", "The level (+3/+1) takes more than one electron at once (negative U), and there the charge +2 lies 0.14 eV higher. The level (+1/−2) takes more than one electron at once (negative U), and there the charge 0 lies 0.28 eV higher and −1 lies 0.05 eV higher. At the level (−2/−3) the hole is localised on a single S (one with 3 K and 2 Nd neighbours). Its energy is taken from the orbital that it empties, in the distorted cell with that orbital filled, since r²SCAN would spread it out, and moves with the valence-band top from r²SCAN to HSE06.", "At a charge of −3, its 6 nearest S (at first 2.86 Å away) move about 0.25 Å outwards. At a charge of +1, one S atom nearby moves 2.2 Å towards the site, and then has 2 S at 2.11 Å. At a charge of +3, one S atom nearby moves 3.3 Å, into the empty site, and then has 3 S at 2.09 to 2.15 Å. At a charge of −2 the defect has the localised hole. 71% of its orbital is on one S. The S's 2 bonds to Nd, of 2.76 Å, lengthen by 0.18 Å, and its 3 bonds to K, of 3.05 to 3.16 Å, lengthen by 0.07 Å.", "At a charge of −1 it or the atoms near it can rearrange, but the best such structure that was found misses being stable by 0.05 eV where it comes nearest: its 6 nearest S (at first 2.86 Å away) move by up to 0.3 Å outwards and 0.8 Å inwards, and two S have formed a bond of 2.12 Å.", "At a charge of −2 the defect can capture an electron from the conduction-band bottom, which frees 1.57 eV. The atoms then move, by 3.3 amu^½ Å in mass-weighted distance, and give 0.61 eV to phonons, so the emission peaks at 0.96 eV. Of that relaxation, 0.24 eV is the correction for the cell's size, mostly for the ions' polarisation beyond it. The motion and its forces are only those within the cell. By the forces that set off that motion, the phonons' mean energy is 23 meV, and so the Huang–Rhys factor is 27. That makes the band 0.28 eV wide at half its height in the cold, and 0.43 eV at 300 K. The two states' parabolas cross 0.37 eV up, which is the classical barrier to capture without light. Any error in HSE06's gap passes into these energies. Stiff modes rule the phonons' mean energy, so the Huang–Rhys factor is a lower bound. In our tests in GaN, this method's emission peaks were 0.15 to 0.9 eV too low.", "With the Fermi level at the conduction-band bottom, K on Nd's site and a distant vacancy of K together cost 1.0 eV less, so there this vacancy may turn into such a pair.", "With the Fermi level less than 0.65 eV below the conduction-band bottom its energy is below zero, so it would form until it had pushed the Fermi level back.", "The size correction reaches 1.9 eV, so the energy at a charge of −3 is less sure. At a charge of +3 it has in effect become S on Nd's site beside a vacancy of S. No barrier to that change was calculated, so a plain vacancy may persist, with other levels. Only the nearest neighbours are listed, so longer bonds may be left out. HSE06 often makes so wide a gap too narrow, by a few tenths of an eV or, in the widest, by over 2 eV, so levels may lie further from one edge or both than is given, and one just inside the true gap may be missed. The edges' error also passes into the formation energies of charged states, and of those with a shallow or localised carrier.", "The remaining notes are on the crystal's structure and ground state.", "Learned potentials relaxed some other structures of this formula and put them higher, and DFT didn't calculate them, so one may still be lower."]}, "run_times": {"this_property": ["Our DFT code, r²SCAN single point, 2 runs (4 atoms): 9 s (108 k-points) and 13 s (392 k-points) on 4 vCPUs (Intel Xeon).", "Our DFT code, r²SCAN single point with band energies, 3 runs (4 atoms): from 6 s (108 k-points, bands at 8 k-points) to 12 s (196 k-points, bands at 4 k-points) on 4 vCPUs (Intel Xeon), summing to 28 s.", "Our DFT code, HSE06 single point (4 atoms, 108 k-points): 22 s on 16 vCPUs (Intel Xeon).", "Our DFT code, r²SCAN DFPT Γ-point phonons, permittivity and Born charges with their ground state (4 atoms, 108 k-points, 144-point k-mesh for the field's response in a reduced basis, 400-point k-mesh for the sum of the electric susceptibility): 4.4 min on 4 vCPUs (Intel Xeon).", "pydefect, finite-size charge corrections, 58 runs: 2 to 5 s each on 4 vCPUs, summing to 2.7 min.", "Its runs, timed or not, include those on the perfect crystal, and any on an element, but not those behind its hull of competing phases."]}}